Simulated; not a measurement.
{"formula": "MgHgSe2", "space_group": "Cm", "property": "phonon spectrum", "method": {"name": "harmonic phonons by finite displacements in r²SCAN+rVV10", "program": "The DFT code for the forces and phonopy 4.13 for the dynamical matrices, with our own scripts for the force constants, their interpolation and the sums", "known_error": "In our tests of r²SCAN on insulators without moments, the highest optical frequency at Γ, without any longitudinal shift, was typically 1.3% from the measured one (91 crystals) and the entropy at 298 K 1.2% (62), with nine in ten within about 6 and 4%, but one soft polar mode was 30% too low. Those tests had phonopy's usual interpolation, and not this one, which hasn't been tested against measurement. It's least sure for the softest sound waves, which it can make too stiff or too soft, and so for the displacements, above all in layers, chains or molecules."}, "notes": ["The force constants are from frozen waves at 6 distinct wavevectors, on a superlattice that is at least 7 Å across. One further wave was calculated apart, and the interpolation doesn't use it.", "The LO–TO splitting is from Born charges and ε∞ found by perturbation theory with r²SCAN.", "The optical frequencies at Γ are without the shift of the longitudinal modes.", "On a superlattice under 10 Å across the displacements may be off by 5% or more, since it has few of the long waves on which they rest.", "The sums over the modes are given whether or not the crystal survives to each temperature, and leave out anharmonicity and thermal expansion.", "An instability between the calculated wavevectors could be missed, as could a weak one to a uniform strain.", "The Debye temperature is that of a Debye spectrum with the same mean frequency, and can lie far from the usual one, which rests on the sound waves.", "Wavevectors q are in the reciprocal axes of the conventional cell.", "The values leave out spin–orbit coupling.", "The remaining notes are on the crystal's structure and ground state.", "Without spin–orbit coupling, a narrow gap in r²SCAN+rVV10 of a compound of Sb, Te, Hg or Tl can be too wide as well as too narrow."], "caution": "The crystal's structure or ground state is in some doubt; see the notes after the results.", "structure": {"cell": {"a": 7.422, "b": 3.966, "c": 7.361, "beta": 113.04}, "sites": [["Mg", "2a", 0, 0, 0], ["Hg", "2a", -0.0147, 0, 0.4928], ["Se", "2a", 0.2511, 0, 0.8348], ["Se", "2a", 0.625, 0, 0.2738]], "relaxed_in": "r²SCAN+rVV10", "starting_structure": "a calculated one from the Alexandria database"}, "values": {"has_imaginary_modes": false, "highest_frequency_cm-1": 304, "optical_frequencies_at_gamma_cm-1": [37, 42, 96, 102, 196, 204, 239, 247, 258], "highest_longitudinal_frequency_at_gamma_cm-1": 304, "frequencies_at_zone_boundary_cm-1": {"q = (0, 0, 1/2)": [21, 27, 42, 50, 79, 99, 102, 156, 230, 248, 250, 288], "q = (1, 0, 1/2)": [25, 45, 63, 76, 103, 121, 130, 169, 226, 240, 245, 271], "q = (1/2, 1/2, 1/2)": [30, 36, 53, 67, 100, 102, 156, 184, 209, 210, 253, 290], "q = (1, 0, 0)": [30, 32, 49, 77, 100, 101, 136, 200, 208, 233, 250, 278], "q = (1/2, 1/2, 0)": [31, 42, 62, 69, 99, 112, 144, 179, 210, 224, 255, 272]}, "dispersion_cm-1": {"(ζ, 0, 0)": {"ζ = 0": [0, 0, 0, 38, 42, 98, 102, 201, 204, 247, 256, 277], "ζ = 1/4*": [17, 18, 42, 45, 60, 104, 106, 176, 222, 247, 254, 275], "ζ = 1/2*": [25, 28, 51, 65, 91, 111, 121, 162, 231, 246, 246, 272], "ζ = 3/4*": [29, 32, 60, 67, 97, 107, 133, 180, 224, 237, 248, 275], "ζ = 1": [30, 32, 49, 77, 100, 101, 136, 200, 208, 233, 250, 278]}, "(0, ζ, 0)": {"ζ = 0": [0, 0, 0, 37, 54, 96, 108, 196, 204, 239, 258, 304], "ζ = 1/4*": [25, 31, 40, 54, 87, 104, 116, 195, 203, 225, 255, 297], "ζ = 1/2*": [28, 42, 55, 89, 97, 100, 147, 189, 210, 211, 257, 278], "ζ = 3/4*": [23, 43, 48, 92, 110, 116, 134, 195, 205, 224, 257, 269], "ζ = 1": [30, 32, 49, 77, 100, 101, 136, 200, 208, 233, 250, 278]}, "(0, 0, ζ)": {"ζ = 0": [0, 0, 0, 42, 44, 102, 102, 198, 205, 247, 250, 288], "ζ = 1/8*": [9, 11, 27, 42, 45, 101, 102, 188, 213, 247, 250, 288], "ζ = 1/4*": [16, 20, 42, 46, 53, 101, 102, 174, 222, 248, 250, 288], "ζ = 3/8*": [20, 25, 42, 49, 71, 100, 102, 162, 228, 248, 250, 288], "ζ = 1/2": [21, 27, 42, 50, 79, 99, 102, 156, 230, 248, 250, 288]}}, "density_of_states": {"bin_width_cm-1": 20, "percent_of_modes": [0, 13, 12, 7, 7, 12, 4, 2, 4, 4, 8, 8, 10, 6, 2, 0]}, "mean_frequency_cm-1": 140, "mean_frequency_by_element_cm-1": {"Mg": 223, "Hg": 65, "Se": 136}, "debye_temperature_of_the_mean_frequency_K": 269, "widest_gap_cm-1": 0, "zero_point_energy_meV_per_atom": 26.0, "vibrational_free_energy_meV_per_atom": {"50 K": 24, "100 K": 17, "200 K": -9, "298 K": -47, "600 K": -206, "1000 K": -476}, "vibrational_entropy_J_per_K_mol_atoms": {"50 K": 8.3, "100 K": 18.1, "200 K": 32.1, "298 K": 41.3, "600 K": 58.3, "1000 K": 71.0}, "isochoric_heat_capacity_J_per_K_mol_atoms": {"50 K": 10.6, "100 K": 17.5, "200 K": 22.4, "298 K": 23.7, "600 K": 24.6, "1000 K": 24.8}, "isochoric_specific_heat_at_298_K_J_per_g_K": 0.248, "mean_on_site_force_constant_N_per_m": {"Mg": 77, "Hg": 91, "Se": 106}, "rms_displacement_along_one_axis_at_298_K_Å": {"Mg": 0.128, "Hg": 0.159, "Se": 0.116}, "rms_displacement_along_one_axis_at_0_K_Å": {"Mg": 0.063, "Hg": 0.045, "Se": 0.046}, "rms_displacement_by_axis_at_298_K_Å": {"Mg": {"a": 0.134, "b": 0.12, "c": 0.136}, "Hg": {"a": 0.151, "b": 0.185, "c": 0.158}, "Se": {"a": 0.121, "b": 0.112, "c": 0.127}}}, "ground_state": {"method": "r²SCAN+rVV10", "program": "dft", "energy_above_hull_meV_per_atom": 58, "magnetic_order": "none"}, "notes_on_the_results": {"notes": ["For the interpolation, each force constant, apart from the dipoles' part, which is summed by Ewald's method, is shared among its pair's periodic images, with weights that fall as the seventh power of their distance, and the shares are then adjusted to meet Born and Huang's conditions of rotational invariance and zero stress. That leaves the modes at the superlattice's own wavevectors as they were calculated.", "Calculated apart, the lowest mode is 16 cm⁻¹ at q = (1/8, 1/8, −1/8), where the interpolation gives 16.", "The zone's boundary is listed only where a wave doubles the cell. The softest mode there has 95% of its kinetic energy on Hg, and moves the atoms mostly along b. Hg moves furthest.", "The spectrum has no gap wider than 6 cm⁻¹.", "The dispersion's lines are in the reciprocal axes of the conventional cell, and run from Γ up to the wave that doubles the primitive cell. A point with * is interpolated, which is least sure for the lowest branches, and can make a real mode imaginary, or an imaginary one real. At ζ = 0 the longitudinal modes have their shift for that direction. On a superlattice under 10 Å across, a low mode with * can be off by half or more, as one was in our test of HfVGe.", "The remaining notes are on the crystal's structure and ground state.", "Another structure of this formula, one from Alexandria in space group Pmn2_1, lies 24 meV per atom below the crystal."]}, "run_times": {"this_property": ["r²SCAN+rVV10 single point, 66 runs: from 14 s (4 atoms, 256 k-points) to 30 s (8 atoms, 128 k-points) on 4 vCPUs (AMD EPYC), summing to 26 min.", "r²SCAN+rVV10 single point, 12 runs (32 atoms, 32 k-points): 25 to 52 s each on 16 vCPUs (AMD EPYC), summing to 7.2 min.", "r²SCAN DFPT permittivity and Born charges with their ground state (4 atoms, 240 k-points, 1,183-point k-mesh for the density and further k-points of its own for the field's response): 97 s on 16 vCPUs (AMD EPYC).", "phonopy, phonon spectrum and thermal properties from given force constants (4 atoms): 3 s on 4 vCPUs (Intel Xeon).", "phonopy, phonon spectrum and thermal properties from given force constants (4 atoms): 9 s on 1 vCPU (Intel Xeon).", "phonopy, phonon density of states from given force constants (4 atoms): 4 s on 1 vCPU (Intel Xeon).", "phonopy, phonon dispersion from given force constants (4 atoms): 1 s on 1 vCPU (Intel Xeon).", "Together these used 4.1 vCPU-hours."]}}